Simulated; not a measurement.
{"formula": "Ba5Sb4", "space_group": "Cmce", "property": "infrared spectrum", "method": {"name": "r²SCAN+rVV10, from the harmonic vibrations at Γ and the Born charges, with the response to a field in r²SCAN", "program": "dft", "known_error": "In our tests of r²SCAN on 200 measured infrared and Raman lines of 41 crystals, half of the frequencies were within 1.6% and nine in ten within 7%, soft ones worst, but no intensity was compared with a measurement."}, "notes": ["By symmetry, the optical modes are 6Ag + 6B1g + 6B2g + 6B3g, seen in Raman spectra alone; 8B1u + 8B2u + 5B3u, seen in infrared spectra alone; and 6Au, seen in neither.", "Only a few kinds of bond are examined in naming a mode's motion, so it may also stretch others.", "The lines are at their harmonic, transverse frequencies. Stability away from Γ wasn't calculated. Intensities are areas, averaged over directions and for a mole of the formula as it's written. A relative one has the largest as 100, and is null where symmetry forbids the line. Brackets give the direction of the field that is absorbed. Only the main shares of the kinetic energy are given.", "The values leave out spin–orbit coupling."], "caution": "The crystal's structure or ground state is in some doubt; see the notes after the results.", "structure": {"cell": {"a": 17.788, "b": 9.055, "c": 9.102}, "sites": [["Ba", "4a", 0, 0, 0], ["Ba", "16g", 0.1462, 0.1697, 0.3342], ["Sb", "8d", 0.1987, 0, 0], ["Sb", "8f", 0, 0.1129, 0.6127]], "relaxed_in": "r²SCAN+rVV10", "starting_structure": "a measured one from the Crystallography Open Database"}, "values": {"infrared_active_lines": 21, "strongest_line_cm-1": 105, "its_intensity_km_per_mol": 324, "total_intensity_km_per_mol": 1542, "highest_polar_longitudinal_frequency_cm-1": 134, "lines": [{"frequency_cm-1": 34, "symmetry": "B1u (∥ c)", "relative_intensity": 8, "raman_active": false, "kinetic_energy": "Ba 56%, Sb 44%"}, {"frequency_cm-1": 39, "symmetry": "B1g", "relative_intensity": null, "raman_active": true, "kinetic_energy": "Ba 74%, Sb 26%"}, {"frequency_cm-1": 47, "symmetry": "B2u (∥ b)", "relative_intensity": 6, "raman_active": false, "kinetic_energy": "Ba 64%, Sb 36%"}, {"frequency_cm-1": 51, "symmetry": "B1u (∥ c)", "relative_intensity": 1, "raman_active": false, "kinetic_energy": "Ba 71%, Sb 29%"}, {"frequency_cm-1": 53, "symmetry": "Au", "relative_intensity": null, "raman_active": false, "kinetic_energy": "Sb 54%, Ba 46%"}, {"frequency_cm-1": 56, "symmetry": "B2g", "relative_intensity": null, "raman_active": true, "kinetic_energy": "Ba 85%"}, {"frequency_cm-1": 57, "symmetry": "B3u (∥ a)", "relative_intensity": 5, "raman_active": false, "kinetic_energy": "Ba 81%, Sb 19%"}, {"frequency_cm-1": 60, "symmetry": "Ag", "relative_intensity": null, "raman_active": true, "kinetic_energy": "Ba 81%, Sb 19%"}, {"frequency_cm-1": 60, "symmetry": "B3g", "relative_intensity": null, "raman_active": true, "kinetic_energy": "Ba 72%, Sb 28%"}, {"frequency_cm-1": 61, "symmetry": "B2u (∥ b)", "relative_intensity": 0, "raman_active": false, "kinetic_energy": "Ba 53%, Sb 47%"}, {"frequency_cm-1": 62, "symmetry": "B1g", "relative_intensity": null, "raman_active": true, "kinetic_energy": "Ba 65%, Sb 35%"}, {"frequency_cm-1": 62, "symmetry": "B1u (∥ c)", "relative_intensity": 0, "raman_active": false, "kinetic_energy": "Ba 74%, Sb 26%"}, {"frequency_cm-1": 63, "symmetry": "B2g", "relative_intensity": null, "raman_active": true, "kinetic_energy": "Ba 57%, Sb 43%"}, {"frequency_cm-1": 64, "symmetry": "Au", "relative_intensity": null, "raman_active": false, "kinetic_energy": "Ba 59%, Sb 41%"}, {"frequency_cm-1": 66, "symmetry": "B2u (∥ b)", "relative_intensity": 0, "raman_active": false, "kinetic_energy": "Sb 55%, Ba 45%"}, {"frequency_cm-1": 68, "symmetry": "B1u (∥ c)", "relative_intensity": 3, "raman_active": false, "kinetic_energy": "Sb 66%, Ba 34%", "motion": "shifts Sb₂ groups"}, {"frequency_cm-1": 68, "symmetry": "Au", "relative_intensity": null, "raman_active": false, "kinetic_energy": "Ba 83%, Sb 17%"}, {"frequency_cm-1": 69, "symmetry": "B1g", "relative_intensity": null, "raman_active": true, "kinetic_energy": "Ba 76%, Sb 24%"}, {"frequency_cm-1": 72, "symmetry": "B2g", "relative_intensity": null, "raman_active": true, "kinetic_energy": "Sb 84%, Ba 16%", "motion": "turns Sb₂ groups"}, {"frequency_cm-1": 73, "symmetry": "B1g", "relative_intensity": null, "raman_active": true, "kinetic_energy": "Sb 83%, Ba 17%", "motion": "turns Sb₂ groups"}, {"frequency_cm-1": 73, "symmetry": "B2u (∥ b)", "relative_intensity": 1, "raman_active": false, "kinetic_energy": "Ba 78%, Sb 22%"}, {"frequency_cm-1": 75, "symmetry": "B3g", "relative_intensity": null, "raman_active": true, "kinetic_energy": "Sb 93%", "motion": "turns Sb₂ groups"}, {"frequency_cm-1": 76, "symmetry": "B3u (∥ a)", "relative_intensity": 1, "raman_active": false, "kinetic_energy": "Ba 100%"}, {"frequency_cm-1": 79, "symmetry": "Ag", "relative_intensity": null, "raman_active": true, "kinetic_energy": "Ba 79%, Sb 21%"}, {"frequency_cm-1": 84, "symmetry": "Ag", "relative_intensity": null, "raman_active": true, "kinetic_energy": "Sb 80%, Ba 20%", "motion": "turns Sb₂ groups"}, {"frequency_cm-1": 84, "symmetry": "B1u (∥ c)", "relative_intensity": 44, "raman_active": false, "kinetic_energy": "Ba 76%, Sb 24%"}, {"frequency_cm-1": 84, "symmetry": "B2g", "relative_intensity": null, "raman_active": true, "kinetic_energy": "Ba 76%, Sb 24%"}, {"frequency_cm-1": 84, "symmetry": "B2u (∥ b)", "relative_intensity": 35, "raman_active": false, "kinetic_energy": "Ba 78%, Sb 22%"}, {"frequency_cm-1": 87, "symmetry": "B3g", "relative_intensity": null, "raman_active": true, "kinetic_energy": "Ba 95%"}, {"frequency_cm-1": 89, "symmetry": "B3u (∥ a)", "relative_intensity": 42, "raman_active": false, "kinetic_energy": "Ba 63%, Sb 37%"}, {"frequency_cm-1": 89, "symmetry": "B3u (∥ a)", "relative_intensity": 12, "raman_active": false, "kinetic_energy": "Ba 76%, Sb 24%"}, {"frequency_cm-1": 94, "symmetry": "Au", "relative_intensity": null, "raman_active": false, "kinetic_energy": "Ba 64%, Sb 36%"}, {"frequency_cm-1": 94, "symmetry": "B1g", "relative_intensity": null, "raman_active": true, "kinetic_energy": "Sb 71%, Ba 29%"}, {"frequency_cm-1": 95, "symmetry": "B1u (∥ c)", "relative_intensity": 22, "raman_active": false, "kinetic_energy": "Sb 55%, Ba 45%"}, {"frequency_cm-1": 101, "symmetry": "Au", "relative_intensity": null, "raman_active": false, "kinetic_energy": "Ba 71%, Sb 29%"}, {"frequency_cm-1": 101, "symmetry": "Ag", "relative_intensity": null, "raman_active": true, "kinetic_energy": "Ba 87%"}, {"frequency_cm-1": 101, "symmetry": "B2u (∥ b)", "relative_intensity": 60, "raman_active": false, "kinetic_energy": "Sb 59%, Ba 41%"}, {"frequency_cm-1": 101, "symmetry": "B1u (∥ c)", "relative_intensity": 59, "raman_active": false, "kinetic_energy": "Sb 78%, Ba 22%"}, {"frequency_cm-1": 102, "symmetry": "B3g", "relative_intensity": null, "raman_active": true, "kinetic_energy": "Ba 60%, Sb 40%"}, {"frequency_cm-1": 103, "symmetry": "Ag", "relative_intensity": null, "raman_active": true, "kinetic_energy": "Sb 68%, Ba 32%"}, {"frequency_cm-1": 105, "symmetry": "B3g", "relative_intensity": null, "raman_active": true, "kinetic_energy": "Ba 66%, Sb 34%"}, {"frequency_cm-1": 105, "symmetry": "B3u (∥ a)", "relative_intensity": 100, "raman_active": false, "kinetic_energy": "Sb 78%, Ba 22%"}, {"frequency_cm-1": 107, "symmetry": "B2u (∥ b)", "relative_intensity": 9, "raman_active": false, "kinetic_energy": "Sb 71%, Ba 29%"}, {"frequency_cm-1": 108, "symmetry": "B2g", "relative_intensity": null, "raman_active": true, "kinetic_energy": "Sb 62%, Ba 38%"}, {"frequency_cm-1": 109, "symmetry": "B1u (∥ c)", "relative_intensity": 23, "raman_active": false, "kinetic_energy": "Ba 65%, Sb 35%"}, {"frequency_cm-1": 114, "symmetry": "B1g", "relative_intensity": null, "raman_active": true, "kinetic_energy": "Sb 61%, Ba 39%"}, {"frequency_cm-1": 114, "symmetry": "B2u (∥ b)", "relative_intensity": 44, "raman_active": false, "kinetic_energy": "Ba 54%, Sb 46%"}, {"frequency_cm-1": 115, "symmetry": "B2g", "relative_intensity": null, "raman_active": true, "kinetic_energy": "Sb 73%, Ba 27%"}, {"frequency_cm-1": 116, "symmetry": "Au", "relative_intensity": null, "raman_active": false, "kinetic_energy": "Ba 76%, Sb 24%"}, {"frequency_cm-1": 158, "symmetry": "Ag", "relative_intensity": null, "raman_active": true, "kinetic_energy": "Sb 99%", "motion": "stretches Sb–Sb"}, {"frequency_cm-1": 159, "symmetry": "B3g", "relative_intensity": null, "raman_active": true, "kinetic_energy": "Sb 100%", "motion": "stretches Sb–Sb"}]}, "ground_state": {"method": "r²SCAN+rVV10", "program": "dft", "energy_above_hull_meV_per_atom": 0, "magnetic_order": "none"}, "notes_on_the_results": {"notes": ["The Born charges, as means over directions and each element's atoms, are 2.41 for Ba and −3.01 for Sb. A line's dipole needn't follow from the mean Born charges, since their principal values run from 1.99 to 3.24 for Ba and from −3.75 to −2.26 for Sb.", "The remaining notes are on the crystal's structure and ground state.", "In r²SCAN+rVV10, a gap as narrow as this crystal's is often half the real one, or less."]}, "run_times": {"this_property": ["r²SCAN+rVV10 finite-difference Γ-point phonons with their ground state (18 atoms, 36 k-points): 3.1 min on 16 vCPUs (AMD EPYC).", "r²SCAN DFPT permittivity and Born charges with their ground state (18 atoms, 36 k-points, further k-points of its own for the field's response): 14 min on 4 vCPUs (Intel Xeon).", "Together these used 1.7 vCPU-hours."]}}